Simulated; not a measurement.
{"formula": "Zn3As2O6", "space_group": "P2_1/c", "property": "band gap under pressure", "method": {"name": "r²SCAN, from cells of slightly less and more volume with the shape and atoms relaxed, at 0 K", "program": "dft", "known_error": "In our tests of r²SCAN on nine mostly stiff crystals without moments, the gap's dE/d ln V was on average 1.0 eV from the measured one and its dE/dP 7 meV per GPa, though a soft crystal's error per GPa can be many times that."}, "notes": ["The remaining notes are on the crystal's structure and ground state.", "The gap in r²SCAN is typically 20 to 30% too narrow, by our tests."], "caution": "Some of these results are doubtful; see the notes after them.", "structure": {"cell": {"a": 8.292, "b": 5.185, "c": 15.912, "beta": 97.62}, "sites": [["Zn", "4e", 0.0116, 0.0388, 0.3107], ["Zn", "4e", 0.1098, 0.1182, 0.0683], ["Zn", "4e", 0.3694, 0.1368, 0.241], ["As", "4e", 0.2407, 0.5301, 0.37], ["As", "4e", 0.3314, 0.6236, 0.1077], ["O", "4e", 0.0852, 0.6797, 0.2983], ["O", "4e", 0.1136, 0.0179, 0.9494], ["O", "4e", 0.1377, 0.0263, 0.6064], ["O", "4e", 0.2213, 0.2163, 0.3241], ["O", "4e", 0.2751, 0.5687, 0.6449], ["O", "4e", 0.4254, 0.4921, 0.2054]], "relaxed_in": "r²SCAN", "starting_structure": "a measured one from the Crystallography Open Database"}, "values": {"gap_slope_with_pressure_meV_per_GPa": null, "gap_slope_with_log_volume_eV": null, "least_direct_gap_slope_with_log_volume_eV": null, "hydrostatic_bulk_modulus_GPa": 31.4}, "ground_state": {"method": "r²SCAN", "program": "dft", "energy_above_hull_meV_per_atom": 0, "band_gap_eV": 4.17, "magnetic_order": "none"}, "notes_on_the_results": {"notes": ["With 2% less and more volume (steps of 0.02 in ln V), and the shape and atoms relaxed, the pressure changes by +0.61 and −0.65 GPa, which is a bulk modulus of 31.4 GPa. Each 1% of volume changes a by 0.53%, b by 0.20% and c by 0.29%, and the angles too.", "The r²SCAN gap changes by +6 meV when squeezed and by −15 meV when stretched. Those make no single slope. The squeezed side alone gives a dE/d ln V of −0.30 eV and the stretched side −0.77, and neither counts as a result.", "The least direct gap changes by +6 meV when squeezed and by −15 meV when stretched. Those make no single slope. The squeezed side alone gives a dE/d ln V of −0.30 eV and the stretched side −0.77, and neither counts as a result."]}, "run_times": {"this_property": ["r²SCAN relaxation in a fixed cell, 7 runs (44 atoms, 60 k-points): from 39 s (4 steps) to 73 s (5 steps) on 16 vCPUs, summing to 6.2 min.", "r²SCAN single point with band energies, 3 runs (44 atoms, 18 k-points, bands at 32 k-points): 18 to 23 s each on 16 vCPUs, summing to 63 s.", "Together these used 1.9 vCPU-hours."]}}